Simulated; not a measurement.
{"formula": "NdWO4Cl", "space_group": "C2/m", "property": "Bader charges", "method": {"name": "r²SCAN, with Bader's analysis of the density", "program": "our DFT code", "known_error": "In our tests on ten compounds of lanthanides with 4f in the core, our DFT code's charge on the lanthanide was 0.03 to 0.08 e higher than VASP's, and no other element's differed by more."}, "notes": ["Sites are numbered by element in the order of the structure's list, and are given only where an element's atoms differ by 0.05 e or more.", "A Bader charge is not an oxidation state: in a salt it's usually smaller, and in an alloy it also counts how the atoms share the space.", "Our own script averages the atoms' charges, and gives any maximum of the density on a bond between two like atoms of a non-metal or metalloid to those atoms.", "The values leave out spin–orbit coupling.", "The remaining notes are on the crystal's structure and ground state.", "Nd is calculated as trivalent, with its 4f electrons held in the core, so their moment and levels are left out. Its PAW file is pslibrary's, regenerated with an added f projector that was set by agreement with VASP.", "The gap in r²SCAN is usually too narrow, but the 4f levels that are left out, above all Pr's and Tb's, can really lie inside a wide gap, and make the real one narrower still.", "The ground state's values with spin–orbit coupling are our DFT code's without it, plus the changes that VASP finds in r²SCAN, since our DFT code can't add it with our PAW files that hold 4f electrons in the core."], "structure": {"cell": {"a": 10.519, "b": 7.494, "c": 7.007, "beta": 106.9}, "sites": [["Nd", "4i", 0.2233, 0, 0.1161], ["W", "4i", 0.3632, 0, 0.7343], ["O", "4i", 0.2957, 0, 0.4735], ["O", "4i", 0.4618, 0, 0.2021], ["O", "8j", 0.1961, 0.3154, 0.1524], ["Cl", "4i", 0.0115, 0, 0.7622]], "relaxed_in": "r²SCAN", "starting_structure": "a calculated one from the Open Quantum Materials Database"}, "values": {"mean_charges_e": {"Nd": 2.31, "W": 2.99, "O": -1.14, "Cl": -0.75}, "charges_of_unlike_sites_e": {"O1": -1.1, "O2": -1.12, "O3": -1.17}, "mean_basin_volumes_Å3": {"Nd": 16.6, "W": 11.6, "O": 17.1, "Cl": 32.5}}, "ground_state": {"method": "r²SCAN", "program": "our DFT code", "energy_above_hull_meV_per_atom": 0, "magnetic_order_without_4f_moments": "none"}, "notes_on_the_results": {"notes": ["The basins leave out 2% of the cell, where the density is under 0.001 electrons per bohr³."]}, "run_times": {"this_property": ["Our DFT code, r²SCAN single point with Bader charges (14 atoms, 144 k-points): 39 s on 4 vCPUs (Intel Xeon)."]}}